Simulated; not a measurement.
{"formula": "Ni0.25Zn0.75Pt", "space_group": "P4/mmm", "property": "random alloy", "of": {"alloy": "Ni1-xZnxPt", "x": 0.75}, "method": {"name": "r²SCAN on a special quasirandom cell of 64 atoms, at 0 K and without the entropy of mixing", "program": "The DFT code, and icet 4.0 for the arrangement", "known_error": "We have no test on such alloys, and in our tests on eight alloys of two metals, the mixing energy missed the measured or fitted one by 17 meV per atom on average, and by 48 in Cu–Au."}, "notes": ["The cell's spins were started in the ferromagnetic order that was found for NiPt. No other start was tried, so a lower state may exist, and a real alloy's spins may be disordered. The mixing energy is taken from each end member's own lowest state, which for PtZn has no moments.", "In our tests on metals, r²SCAN made strong magnets' moments 14% too large on average, and gave moments to many that have no magnetic order, which can also shift a mixing energy.", "The distances are means over each shared site's 12 nearest atoms.", "The formation energy is relative to hcp Zn, ferromagnetic fcc Ni and fcc Pt."], "values": {"mixing_energy_meV_per_atom": 8.9, "interaction_parameter_eV_per_shared_site": 0.095, "formation_energy_eV_per_atom": -0.498, "net_spin_moment_μB_per_atom": 0.14, "mean_sizes_of_spin_moments_in_atomic_spheres_μB": {"Ni": 0.96, "Pt": 0.07}, "density_g_per_cm3": 15.45, "volume_Å3_per_atom": 13.91, "volume_above_vegards_law_percent": 0.1, "mean_nearest_neighbour_distances_Å": {"Ni–Ni": 2.78, "Ni–Zn": 2.79, "Ni–Pt": 2.64, "Zn–Zn": 2.85, "Zn–Pt": 2.65}}, "structure": {"cell": {"a": 2.825, "c": 3.486}, "sites": [[{"Ni": 0.25, "Zn": 0.75}, "1a", 0, 0, 0], ["Pt", "1d", 0.5, 0.5, 0.5]], "relaxed_in": "r²SCAN", "starting_structure": "one between the relaxed NiPt and PtZn, both begun in the structure of NiPt, which is a calculated one from the Materials Project"}, "ground_state": {"method": "r²SCAN", "program": "dft", "energy_above_hull_meV_per_atom": 9}, "notes_on_the_results": {"notes": ["The mixing energy takes the end members on the cell's own k-points, and would be 8.8 meV per atom with them on their usual meshes. In our tests on small cells of metals, the k-points left errors of up to 4 meV per atom in the mixing energy.", "The structure is the supercell's average, in NiPt's symmetry, and the atoms lie up to 0.07 Å from its sites. A learned potential took the relaxation's first steps, and DFT finished it.", "Another structure of this formula, one from Alexandria in space group I4/mmm, lies 5 meV per atom below the crystal, which counts as a tie, and has nearly the same volume."]}, "run_times": {"this_property": ["r²SCAN single point, 14 runs: from 4 s (2 atoms, 2,592 k-points, light settings) to 17 s (8 atoms, 648 k-points, spin-polarised, light settings) on 4 vCPUs, summing to 2.7 min.", "r²SCAN relaxation, 5 runs (spin-polarised): from 12 s (2 atoms, 3,380 k-points, 5 steps) to 37 s (2 atoms, 7,514 k-points, 5 steps) on 4 vCPUs, summing to 2.1 min.", "r²SCAN relaxation (4 atoms, 3,888 k-points, spin-polarised, 7 steps): 27 s on 16 vCPUs (AMD EPYC).", "r²SCAN single point (2 atoms, 2,592 k-points, spin-polarised, light settings): 7 s on 4 vCPUs (AMD EPYC).", "r²SCAN single point with band energies (2 atoms, 7,776 k-points, bands at 648 k-points, spin-polarised): 42 s on 4 vCPUs (AMD EPYC 7R43).", "r²SCAN single point with density of states (2 atoms, 5,324 k-points, spin-polarised): 25 s on 4 vCPUs (Intel Xeon Platinum 8488C).", "r²SCAN+SOC single point with density of states (2 atoms, 5,324 k-points): 13 s on one H100 GPU.", "The learned potential PET-MAD, first guess at the structure, which DFT may not use (2 atoms): 10 s on 4 vCPUs (Intel Xeon).", "r²SCAN single point, 7 runs (2 atoms): from 3 s (288 k-points, spin-polarised) to 58 s (3,840 k-points, spin-polarised) on 4 vCPUs (AMD EPYC), summing to 92 s.", "r²SCAN single point (64 atoms, 120 k-points, spin-polarised): 39 min on 16 vCPUs (Intel Xeon).", "r²SCAN relaxation, 3 runs (2 atoms, 6 steps): from 6 s (1,280 k-points) to 13 s (7,436 k-points) on 4 vCPUs (AMD EPYC), summing to 26 s.", "r²SCAN relaxation (64 atoms, 48 k-points, spin-polarised, 4 steps): 10 min on 16 vCPUs (AMD EPYC).", "r²SCAN single point with band energies (2 atoms, 1,536 k-points, bands at 580 k-points): 5 s on 4 vCPUs (AMD EPYC).", "The learned potential PET-OMat, relaxations of the shaken end members, with the choice of their supercell (64 atoms): 18 s on 4 vCPUs (AMD EPYC).", "icet and the learned potential PET-OMat, search for a special quasirandom structure, and its relaxation to start DFT from (64 atoms): 27 s on 4 vCPUs (AMD EPYC).", "Together these used 14 vCPU-hours and 13 s of an H100.", "Of these, the runs added for a random alloy's supercell (methods run: r²SCAN, a learned potential) used 14 vCPU-hours.", "A calculation may also rest on runs that weren't added for it.", "Its runs, timed or not, include those on its pure end members."]}}